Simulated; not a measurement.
{"formula": "GaN", "space_group": "F-43m", "property": "Seebeck coefficient against doping and temperature", "of": {"carriers": "holes"}, "method": {"name": "Boltzmann equation at a constant relaxation time, on r²SCAN's bands with spin–orbit coupling", "program": "The DFT code and BoltzTraP2 26.3.1"}, "notes": ["BoltzTraP2 interpolated the bands from 174 k-points that symmetry leaves distinct, and misses further points near the edges by about 1 meV.", "Each mass is that of one parabolic band with as many holes and the same conductivity or Seebeck coefficient.", "While one sign of carrier conducts, the coefficient depends on how the relaxation time changes with energy, and not on its length. The second set of values has scattering in proportion to the density of states, which in doped crystals missed measurements by more, nearly always falling short, and sometimes had the wrong sign.", "Doping only moves the Fermi level in the static crystal's bands, which is crude at 10²¹ per cm³. Phonon drag and polarons are left out, and whether the crystal can be so doped or so heated isn't calculated.", "The remaining notes are on the crystal's structure and ground state.", "The gap in r²SCAN is typically 20 to 30% too narrow, by our tests."], "caution": "Some of these results are doubtful; see the notes after them.", "values": {"net_doping_per_cm3": [1e+18, 1e+19, 1e+20, 1e+21], "seebeck_coefficient_microvolt_per_K": {"300 K": [631, 433, 240, 82], "600 K": [719, 520, 324, 143], "900 K": [771, 573, 376, 188]}, "seebeck_coefficient_with_scattering_by_density_of_states_microvolt_per_K": {"300 K": [581, 384, 196, 57], "600 K": [673, 475, 280, 108], "900 K": [725, 527, 331, 148]}, "conductivity_over_relaxation_time_1e18_per_ohm_m_s": {"300 K": [0.03, 0.3, 3.0, 30], "600 K": [0.03, 0.3, 3.0, 29], "900 K": [0.029, 0.29, 2.9, 29]}, "fermi_level_below_the_valence_band_top_eV": {"300 K": [-0.12, -0.06, 0.0, 0.12], "600 K": [-0.3, -0.18, -0.06, 0.11], "900 K": [-0.5, -0.32, -0.14, 0.08]}, "conductivity_mass_in_electron_masses": {"300 K": [0.94, 0.94, 0.93, 0.95], "600 K": [0.95, 0.95, 0.95, 0.97], "900 K": [0.96, 0.96, 0.97, 0.98]}, "seebeck_mass_in_electron_masses": {"300 K": [2.9, 2.9, 2.9, 2.9], "600 K": [2.9, 2.9, 2.9, 2.9], "900 K": [2.9, 2.9, 2.9, 2.9]}, "highest_power_factor_over_relaxation_time_1e10_W_per_m_K2_s": {"300 K": 22, "600 K": 60, "900 K": 100}, "doping_at_that_power_factor_per_cm3": {"300 K": 4e+20, "600 K": 1e+21, "900 K": 1e+21}, "seebeck_coefficient_at_that_power_factor_microvolt_per_K": {"300 K": 133, "600 K": 143, "900 K": 188}, "gap_of_these_bands_eV": 2.17}, "structure": {"cell": {"a": 4.498}, "sites": [["Ga", "4a", 0, 0, 0], ["N", "4c", 0.25, 0.25, 0.25]], "relaxed_in": "r²SCAN", "starting_structure": "a calculated one from the Open Quantum Materials Database"}, "ground_state": {"method": "r²SCAN", "program": "dft", "energy_above_hull_meV_per_atom": 7, "magnetic_order": "none"}, "notes_on_the_results": {"notes": ["The bands have a gap of 2.17 eV, against a gap of 2.17 eV without spin–orbit coupling.", "Within 0.3 eV of their top, the valence bands have maxima at Γ (one valley, shared by 3 bands).", "The highest power factor is sought among the dopings of 10¹⁷ to 10²¹ per cm³ that give the coefficient the carriers' own sign, and leave the Fermi level within 0.5 eV of the gap. At 600 and 900 K it is still rising at one of those limits.", "The remaining notes are on the crystal's structure and ground state.", "The crystal lies 7 meV per atom above another structure of this formula, one from the Materials Project in space group P6_3mc."], "on_the_method": {"known_error": "In our only tests with gaps over 1 eV in r²SCAN, on three oxides and TiCoSb, whose gaps reach 2.2 eV, it fell short of all 14 measured coefficients, typically by a third."}}, "run_times": {"this_property": ["r²SCAN+SOC single point with band energies, 4 runs (2 atoms, 7×7×7 k-mesh): from 5 s (bands at 64 k-points) to 6 s (bands at 6 k-points) on 4 vCPUs, summing to 22 s.", "BoltzTraP2, band interpolation and Boltzmann transport (2 atoms, 8 bands, 174 irreducible k-points): 33 s on 4 vCPUs (AMD EPYC).", "BoltzTraP2, band interpolation and search for valleys (2 atoms, 8 bands, 174 irreducible k-points): 40 s on 4 vCPUs (AMD EPYC).", "Together these used 6.3 vCPU-minutes."]}}